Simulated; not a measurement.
{"formula": "AuSn", "space_group": "Pnma", "property": "Raman spectrum", "method": {"name": "harmonic modes at Γ, from force constants by perturbation theory in r²SCAN", "program": "The DFT code, with our own scripts for the modes and their symmetries", "known_error": "In our tests on 8 metals, half of 23 measured Raman lines were met within 2.1%, but three were 13 to 15% off."}, "notes": ["The lines' areas aren't calculated.", "The k-points can move a metal's low modes far: in our tests a denser mesh raised one by half in one metal, and made a large imaginary one real in another.", "The values leave out spin–orbit coupling."], "caution": "Some of these results are doubtful; see the notes after them.", "values": {"lines_allowed_by_symmetry": 12, "strongest_line_cm-1": null, "strongest_line_percent_of_area": null, "strongest_line_efficiency_1e-9_per_cm_per_sr": null, "total_efficiency_1e-9_per_cm_per_sr": null, "lines": [{"frequency_cm-1": 33, "symmetry": "B1g", "kinetic_energy_and_motion": "Au 66%, Sn 34%"}, {"frequency_cm-1": 41, "symmetry": "Ag", "kinetic_energy_and_motion": "Au 70%, Sn 30%"}, {"frequency_cm-1": 49, "symmetry": "Ag", "kinetic_energy_and_motion": "Au 67%, Sn 33%"}, {"frequency_cm-1": 56, "symmetry": "B2g", "kinetic_energy_and_motion": "Au 69%, Sn 31%"}, {"frequency_cm-1": 57, "symmetry": "B3g", "kinetic_energy_and_motion": "Sn 60%, Au 40%"}, {"frequency_cm-1": 69, "symmetry": "B3g", "kinetic_energy_and_motion": "Au 60%, Sn 40%"}, {"frequency_cm-1": 76, "symmetry": "B2g", "kinetic_energy_and_motion": "Au 98%"}, {"frequency_cm-1": 94, "symmetry": "B1g", "kinetic_energy_and_motion": "Sn 66%, Au 34%"}, {"frequency_cm-1": 115, "symmetry": "B2g", "kinetic_energy_and_motion": "Sn 95%"}, {"frequency_cm-1": 116, "symmetry": "Ag", "kinetic_energy_and_motion": "Sn 78%, Au 22%"}, {"frequency_cm-1": 130, "symmetry": "Ag", "kinetic_energy_and_motion": "Sn 59%, Au 41%"}, {"frequency_cm-1": 142, "symmetry": "B2g", "kinetic_energy_and_motion": "Sn 71%, Au 29%"}], "optical_modes_by_where_symmetry_allows_them": {"Raman": "4Ag + 2B1g + 4B2g + 2B3g", "infrared": "3B1u + B2u + 3B3u", "neither Raman nor infrared": "2Au"}}, "structure": {"cell": {"a": 8.609, "b": 3.639, "c": 5.614}, "sites": [["Au", "4c", 0.0908, 0.25, 0.1654], ["Sn", "4c", 0.1516, 0.25, 0.6585]], "relaxed_in": "r²SCAN", "starting_structure": "a calculated one from the Alexandria database"}, "ground_state": {"method": "r²SCAN", "program": "dft", "energy_above_hull_meV_per_atom": 32, "magnetic_order": "none"}, "notes_on_the_results": {"notes": ["In r²SCAN the crystal has no gap, so any laser would be in resonance.", "A separate calculation of its harmonic spectrum, by frozen waves, found no imaginary mode at its own wavevectors.", "The remaining notes are on the crystal's structure and ground state.", "The crystal lies 32 meV per atom above another structure of this formula, a measured one (COD 1510301) in space group P6_3/mmc."]}, "run_times": {"this_property": ["r²SCAN DFPT Γ-point phonons with their ground state (8 atoms, 480 k-points): 8.9 min on 16 vCPUs (AMD EPYC)."]}}